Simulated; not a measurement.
{"formula": "Ba2HfVS6", "space_group": "Fm-3m", "property": "relaxed structure and formation energy", "method": {"name": "r²SCAN", "program": "dft", "known_error": "On magnetic metals in our tests, it missed measured formation enthalpies by 0.08 eV per atom and volumes by 2% on average. Its competing phases and elements may have used any of our builds. Put on one zero, their energies agreed within 0.13 meV per atom in nine of ten, but about one magnetic run in fifty ended in another state."}, "notes": ["A learned potential took the relaxation's first steps, and DFT finished it. No distortion of lower symmetry was looked for, except any that an order of spins or orbitals brings, so the crystal may be unstable against one.", "The values with spin–orbit coupling rest on a further run, with no atom moved and the spins started along c. All the others leave it out.", "The hull is built from a list of measured and predicted phases of these elements, in the same method. Most of those were relaxed by a learned potential and then loosely by DFT, which in a few left the potential's cell as it was.", "In our tests the cohesive energies of 22 transition metals missed by 0.4 eV per atom on average, and a compound carries its elements' errors in proportion.", "The states at the Fermi level are averaged over about 0.1 eV.", "The formation energy is relative to bcc Ba, hcp Hf, bcc V and orthorhombic S₈.", "Our list of phases has no other structure of this formula, so none was compared.", "Without a U, r²SCAN can turn an insulating sulfide or selenide with moments into a metal, as r²SCAN did GaV₄S₈ in our tests, though most such metals had no gap in HSE06 either.", "r²SCAN can give a metal moments that are too large, or that the real one lacks, and can choose the wrong order."], "caution": "Some of these results are doubtful; see the notes after them.", "structure": {"cell": {"a": 9.733}, "sites": [["Ba", "8c", 0.25, 0.25, 0.25], ["Hf", "4a", 0, 0, 0], ["V", "4b", 0.5, 0.5, 0.5], ["S", "24e", 0.2561, 0, 0]], "relaxed_in": "r²SCAN", "before_relaxation": {"source": "a calculated one from the Alexandria database", "space_group": "Fm-3m", "cell": {"a": 9.76}, "sites": [["Ba", "8c", 0.25, 0.25, 0.25], ["Hf", "4a", 0, 0, 0], ["V", "4b", 0.5, 0.5, 0.5], ["S", "24e", 0.2564, 0, 0]]}}, "values": {"formation_energy_eV_per_atom": -1.809, "energy_above_hull_meV_per_atom": 99, "cohesive_energy_eV_per_atom": 5.09, "band_gap_eV": 0.0, "states_at_fermi_level_per_eV_per_atom": 0.62, "unenhanced_sommerfeld_coefficient_mJ_per_K2_per_mol_of_atoms": 1.45, "density_g_per_cm3": 5.02, "volume_Å3_per_atom": 23.05, "magnetic_order": "ferromagnetic", "kind_of_order_is_decided_in_this_method": true, "net_moment_μB_per_formula_unit": 1.02, "formation_energy_with_spin_orbit_eV_per_atom": -1.809, "band_gap_with_spin_orbit_eV": 0.0, "states_at_fermi_level_with_spin_orbit_per_eV_per_atom": 0.58, "dimensions_of_bonding": 3, "is_polar": false, "nearest_neighbours_Å": {"V–S": 2.37, "Hf–S": 2.49, "Ba–S": 3.44}, "neighbours": {"Ba": "12 S at 3.44 Å [BaS₁₂ cuboctahedron]", "Hf": "6 S at 2.49 Å [HfS₆ octahedron]", "V": "6 S at 2.37 Å [VS₆ octahedron]", "S": "1 V at 2.37 Å, 1 Hf at 2.49 Å (V–S–Hf 180°) and 4 Ba at 3.44 Å"}, "lowest_mixture_of_other_formulas": [{"formula": "BaHfS3", "space_group": "Pnma", "share_of_atoms": 0.5, "formation_energy_eV_per_atom": -2.14, "structure_is_from": "the Materials Project"}, {"formula": "Ba3V2S7", "space_group": "P6_3", "share_of_atoms": 0.24, "formation_energy_eV_per_atom": -1.826, "structure_is_by_analogy": true}, {"formula": "Ba3V2S8", "space_group": "R-3m", "share_of_atoms": 0.173, "formation_energy_eV_per_atom": -1.705, "structure_is_from": "OQMD"}, {"formula": "V5S8", "space_group": "C2/m", "share_of_atoms": 0.087, "formation_energy_eV_per_atom": -1.2, "structure_is_from": "the Materials Project"}], "energy_above_that_mixture_meV_per_atom": 99}, "notes_on_the_results": {"notes": ["Through its 12 S, Ba shares faces with 6 Ba, 4 Hf and 4 V, and corners with 12 Ba. Through its 6 S, Hf shares faces with 8 Ba, and corners with 6 V. Through its 6 S, V shares faces with 8 Ba, and corners with 6 Hf.", "The V ions lie on a symmetry axis and, by a rough count from the net moment, may have their d level partly filled. Uniform strains that split it led to no clearly lower state, but no run started from a Jahn–Teller distortion that alternates from ion to ion. So r²SCAN could have missed a gap that needs such a distortion, or an order of the orbitals or charges."]}, "run_times": {"relaxation_and_ground_state": ["The learned potential PET-OMat, first guess at the structure, which DFT may not use (10 atoms): 8 s on 4 vCPUs (AMD EPYC).", "r²SCAN single point, 11 runs (10 atoms): from 7 s (5×5×5 k-mesh, light settings) to 21 s (8×8×8 k-mesh, spin-polarised) on 4 vCPUs (AMD EPYC), summing to 2.3 min.", "r²SCAN single point, 4 runs (spin-polarised): from 12 s (20 atoms, 108 k-points, light settings) to 66 s (40 atoms, 128 k-points) on 16 vCPUs (AMD EPYC), summing to 2.1 min.", "r²SCAN relaxation (10 atoms, 6×6×6 k-mesh, spin-polarised, 5 steps): 13 s on 16 vCPUs (AMD EPYC).", "r²SCAN single point (10 atoms, 5×5×5 k-mesh, spin-polarised, light settings): 13 s on 4 vCPUs (AMD EPYC).", "r²SCAN single point (20 atoms, 108 k-points, spin-polarised, light settings): 64 s on 16 vCPUs (AMD EPYC).", "r²SCAN single point with band energies (10 atoms, 8×8×8 k-mesh, bands at 45 k-points, spin-polarised): 12 s on 16 vCPUs (AMD EPYC).", "r²SCAN single point with band energies (10 atoms, 8×8×8 k-mesh, bands at 2 k-points, spin-polarised): 18 s on 4 vCPUs (AMD EPYC).", "r²SCAN single point with density of states (10 atoms, 5×5×5 k-mesh, 10×10×10 k-mesh for the density of states, spin-polarised): 13 s on 16 vCPUs (AMD EPYC).", "r²SCAN+SOC single point with density of states (10 atoms, 5×5×5 k-mesh, 10×10×10 k-mesh for the density of states): 34 s on 16 vCPUs (AMD EPYC).", "Together these used 81 vCPU-minutes."]}}